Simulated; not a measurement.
{"formula": "Rb4NaCe3Se8", "space_group": "R-3m", "property": "orbital make-up of the electronic states", "method": {"name": "r²SCAN+rVV10, with Löwdin's projections of the states", "program": "our DFT code", "known_error": "In our tests on 61 crystals, our DFT code and VASP agreed within 0.05 eV on a centre and 1 point on a share nine times in ten, but another choice of orbitals often changes a share by 10 to 60% of itself, and typically moves a centre by 0.1 eV, or by 0.3 for an early metal's d and 0.7 for a metal's p."}, "notes": ["Our DFT code projects the states on free atoms' orbitals, made orthogonal by Löwdin's method, and our own script averages over energy, so counts and shares are approximate.", "A shell's centre is the mean energy of the middle 80% of its filled states, over all its element's atoms, and its marks are the means around their 10% and 90% points. Its count includes its share of the bonds, so a formally empty shell has one too.", "Energies are from the Fermi level, and states are counted down to −12 eV, or −17 for Rb 4p, Ce 5d and Se 4p. A shell may have gaps between its marks, so its centre is a mean and needn't be a level. Weight in a distant band can pull a mark far out, and the centre too.", "Densities of states are of both spins, and are converged to about 5%, except beside narrow peaks and in dips. Those at the Fermi level are averaged over about 0.1 eV, so beside a steep edge they take in its tail.", "The empty d shell of Rb isn't projected on, though those of Ca, Sr and Ba are. So the other atoms' figures take in part of that weight, and can read up to about a fifth higher than they would beside one of those three.", "Most metals' empty p shells aren't projected on, so their neighbours' counts and shares take in part of that weight.", "The d shell of Ce is wide enough to take in part of the neighbours' states, so its weight in the filled states and at the Fermi level can be too high.", "These states are calculated without spin–orbit coupling, which would split Ce 4f, Rb 4p and Se 4p.", "The remaining notes are on the crystal's structure and ground state.", "r²SCAN leaves the 4f electron of trivalent Ce at the Fermi level, which can make an insulator a metal. A partly filled 4f shell has several states in r²SCAN, and a calculation can end in one that is up to 0.1 eV per atom above the lowest.", "r²SCAN+rVV10 can give a metal moments that are too large, or that the real one lacks, and can choose the wrong order."], "caution": "The crystal's structure or ground state is in some doubt; see the notes after the results.", "values": {"filled_shells": {"Rb 4p": {"electrons_per_atom": 6.0, "centre_eV": -11.05, "lower_mark_eV": -11.6, "upper_mark_eV": -10.5}, "Ce 5d": {"electrons_per_atom": 2.0, "centre_eV": null, "lower_mark_eV": null, "upper_mark_eV": -1.7}, "Ce 4f": {"electrons_per_atom": 1.0, "centre_eV": -0.91, "lower_mark_eV": -1.9, "upper_mark_eV": 0.0}, "Se 4p": {"electrons_per_atom": 4.8, "centre_eV": -1.91, "lower_mark_eV": -2.9, "upper_mark_eV": -1.0}}, "states_at_the_fermi_level_per_eV_per_atom": 0.93, "mean_states_per_eV_per_atom_in_ranges_from_the_fermi_level": {"−1.5 to 0 eV": 0.71, "−0.3 to 0 eV": 0.21, "0 to 0.3 eV": 0.42, "0 to 1.5 eV": 1.71}, "shares_at_the_fermi_level_percent": {"Ce 4f": 100}, "states_at_the_fermi_level_per_eV_per_atom_of_its_element": {"Ce 5d": 0.005, "Ce 4f": 4.91, "Se 4p": 0.004}}, "structure": {"cell": {"a": 8.646, "c": 23.474}, "sites": [["Rb", "3a", 0, 0, 0], ["Rb", "9e", 0.5, 0, 0], ["Na", "3b", 0, 0, 0.5], ["Ce", "9d", 0.5, 0, 0.5], ["Se", "6c", 0, 0, 0.2338], ["Se", "18h", 0.159, 0.841, 0.1011]], "relaxed_in": "r²SCAN+rVV10", "starting_structure": "a calculated one from the Alexandria database"}, "ground_state": {"method": "r²SCAN+rVV10", "program": "our DFT code", "energy_above_hull_meV_per_atom": 16, "magnetic_order": "ferromagnetic", "kind_of_order_is_decided_in_this_method": false}, "notes_on_the_results": {"notes": ["Part of Ce 5d lies far down, among the s bands, which pull its lower mark down to −11.3 eV, and can pull its centre too, which comes out at −3.22 eV, so neither is given as a value.", "Within 1.5 eV of the Fermi level the density of states, per eV and atom and averaged over about 0.1 eV, is highest (5.27) at +0.90 eV. It stays above half of that from +0.78 to +1.13 eV. Unaveraged, it is under 0.002, as in a gap or a very light band, from about −0.68 to −0.03 eV.", "The remaining notes are on the crystal's structure and ground state.", "The magnetic order is undecided, since the lowest states are too close to rank with confidence.", "The ground state's Fermi level lies less than 0.1 eV above a gap of about 0.7 eV, with 1 electron between them for every 16 atoms, and less than 0.1 eV below a gap of about 0.4 eV, with 2 holes between them for every 16 atoms."]}, "run_times": {"this_property": ["Our DFT code, r²SCAN+rVV10 single point with density of states (16 atoms, 5×5×5 k-mesh, 9×9×9 k-mesh for the density of states, spin-polarised): 3.5 min on 16 vCPUs (Intel Xeon)."]}}